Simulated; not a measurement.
{"material": "amorphous Sb₅₂Ge₁₄S₂₅Te₉", "family": "selector and phase-change alloys", "design": {"base": "Sb", "second": "S", "second_percent": 25, "third": "Ge", "third_percent": 14, "fourth": "Te", "fourth_percent": 9}, "nominal_atomic_percent": {"Ge": 14.0, "S": 25.0, "Sb": 52.0, "Te": 9.0}, "method": "One cell of this glass, which learned potentials quenched from the melt and DFT then relaxed. One cell's values scatter about the glass's. The melts were cooled under a load, which was chosen to bring six trial glasses near their measured densities. So fast a quench leaves more disorder than a real glass has, and the composition may really crystallise or unmix. The cells were relaxed in r²SCAN+rVV10 at one k-point, without spin, first by VASP and then more tightly by our DFT code, which moved this cell's atoms by up to 0.08 Å. The density, the neighbours, the spectrum and HSE06's levels are our DFT code's, of the cells as it left them. The moduli, the formation energy and any dielectric constant are VASP's, of the cells as VASP had left them. A cell counts as relaxed if no force is over 0.15 eV/Å. A learned potential proposes how the ions follow a strain or a field, and directions in which it slides are pinned. That can leave one cell's modulus a fifth too high. The moduli are Voigt's averages, an upper bound. Neighbours are counted within 0.4 Å of the sum of their covalent radii but not across four-membered rings, and their means are over the atoms. The mean bond length averages each kind of bond's median. The formation energy is from the elements' crystals and molecules, whose runs had their own cutoff and k-meshes, with no correction. The electrons' responses are plain r²SCAN's. The spectrum is our DFT code's, of independent electrons on a 2×2×2 mesh, with the empty bands raised by HSE06's shift. Tauc's line is fitted where α is 100,000 to 400,000 per cm. The index is at 1550 nm, from that spectrum alone. The index leaves out the defects' absorption, below the Tauc gap or under 0.25 eV in r²SCAN. A nearly gapless cell's index can be a fifth from the others'. In plain r²SCAN this cell's gap is 0.30 eV at Γ, but 0.05 eV on the spectrum's mesh, so a gap at Γ overstates its band gap.", "check_against_measurements": {"summary": "Against measurements on chalcogenide films and glasses, this method's mean error, and its root-mean-square error in a change, were: density 3% low and 4% (32 cases, and 1 with no value); Young's modulus 14% low and 20% (32 cases); index 7% high and 11% (18 cases); dielectric constant κ 4% high and 24% (8 cases, and 2 with no value); Tauc gap 22% low and 29% (27 cases). Over amorphous materials of all sorts, they were 1% high and 2% for 50 bond lengths, and 1% high and 13% for 53 coordination numbers. Between like materials the Tauc gap did no better than predicting no change. There were too few cases to judge dielectric constant κ. No formation energy or thermal conductivity was compared. The check didn't have our DFT code's relaxation, spectra and levels, so the errors with those are untested.", "properties": {"density": {"bar": "met", "least_change_taken_as_resolved": "10%"}, "Young's modulus": {"bar": "missed, with an error in a change of 20%, against a bar of 13% and 44% for predicting no change", "least_change_taken_as_resolved": "22%"}, "refractive index": {"bar": "missed, with an error in a change of 11%, against a bar of 3.5% and 22% for predicting no change", "least_change_taken_as_resolved": "13%"}, "mean bond length": {"bar": "missed, with an error in a change of 2.7% among films, against a bar of 2% and 22% for predicting no change", "least_change_taken_as_resolved": "4%"}, "mean coordination number": {"bar": "missed, with an error in a change of 13% (15% among films), against a bar of 10% and 69% for predicting no change", "least_change_taken_as_resolved": "17%"}}, "failed": {"Tauc gap, between like materials": "an error in a change of 29%, against a bar of 9% and 24% for predicting no change"}}, "atoms_in_the_cell": {"Ge": 14, "S": 25, "Sb": 52, "Te": 9}, "density_g_per_cm3": 5.235, "youngs_modulus_gpa": null, "mean_coordination": 2.9, "mean_bond_length_angstrom": 2.69, "formation_energy_ev_per_atom": -0.014, "refractive_index": 4.757, "tauc_gap_ev": 0.422, "bulk_modulus_gpa": null, "shear_modulus_gpa": null, "hse06_gap_between_levels_at_gamma_ev": 0.468, "failures": ["It gave no response to a field. As VASP had left it, its gap in r²SCAN is under 0.25 eV, which is too narrow for a finite field."], "structure_from_the_learned_potential": {"cubic_cell_side_angstrom": 14.245, "positions_angstrom": {"Ge": [[3.22, 3.551, 2.962], [3.079, 4.478, 10.307], [14.193, 10.497, 14.107], [1.311, 11.132, 1.788], [0.388, 0.06, 10.749], [0.806, 8.312, 13.548], [9.188, 5.813, 6.809], [8.003, 2.168, 6.757], [5.609, 4.166, 2.276], [0.834, 13.817, 4.63], [0.629, 5.78, 2.028], [1.306, 2.661, 1.611], [7.623, 10.981, 13.277], [4.913, 3.777, 13.288]], "S": [[7.432, 0.563, 10.606], [0.807, 11.937, 12.63], [13.234, 7.037, 13.268], [11.917, 6.073, 10.112], [5.401, 10.493, 3.076], [6.919, 4.249, 12.478], [3.344, 2.963, 11.947], [6.508, 9.904, 11.597], [2.413, 6.785, 7.484], [10.189, 13.809, 13.089], [6.575, 12.932, 13.748], [0.821, 4.411, 0.284], [1.141, 5.494, 10.778], [4.798, 5.839, 10.202], [3.338, 11.335, 0.909], [2.874, 3.034, 8.647], [11.191, 7.128, 6.513], [12.659, 13.033, 10.501], [1.422, 7.776, 1.428], [2.119, 5.421, 3.717], [14.007, 9.293, 10.59], [4.173, 5.461, 0.351], [4.544, 9.055, 5.914], [13.982, 1.22, 12.742], [13.766, 4.724, 7.244]], "Sb": [[2.312, 13.285, 7.994], [12.909, 13.76, 6.367], [9.182, 5.632, 3.707], [7.222, 9.206, 1.071], [8.762, 13.82, 6.829], [7.955, 0.643, 13.029], [3.786, 1.894, 4.995], [12.491, 4.012, 11.524], [0.193, 6.603, 8.744], [6.869, 9.599, 4.999], [4.925, 7.646, 13.722], [8.829, 5.061, 9.5], [6.988, 6.686, 11.872], [13.417, 6.541, 5.587], [10.072, 8.499, 4.355], [13.442, 11.263, 9.028], [1.427, 9.994, 4.194], [3.857, 8.612, 3.517], [5.383, 13.377, 10.416], [13.311, 2.458, 3.168], [10.153, 10.972, 5.962], [1.611, 0.603, 14.188], [6.579, 3.473, 8.636], [0.372, 1.904, 5.798], [3.76, 14.007, 3.042], [11.167, 1.274, 8.678], [2.848, 8.412, 11.852], [9.341, 12.369, 9.58], [11.421, 4.526, 0.132], [4.929, 0.289, 7.818], [10.085, 11.501, 12.347], [2.935, 12.227, 5.246], [2.803, 4.466, 6.627], [6.28, 12.553, 6.126], [6.732, 11.08, 9.366], [11.991, 8.199, 11.467], [5.674, 5.114, 6.417], [6.615, 13.752, 3.516], [8.679, 4.571, 1.046], [10.729, 0.597, 4.761], [9.974, 2.782, 10.859], [11.632, 1.756, 0.736], [11.622, 10.274, 0.497], [5.051, 7.449, 7.998], [10.525, 2.988, 6.394], [0.143, 13.483, 2.074], [12.629, 11.296, 4.554], [12.467, 5.268, 3.092], [11.547, 12.643, 2.176], [6.624, 2.278, 4.426], [10.81, 10.103, 8.594], [3.18, 11.265, 12.553]], "Te": [[12.513, 8.594, 2.991], [13.754, 2.203, 9.245], [9.033, 7.451, 13.838], [8.934, 10.813, 2.715], [5.25, 1.865, 0.73], [3.028, 10.952, 9.304], [6.693, 6.927, 3.482], [9.179, 1.873, 2.128], [7.975, 8.131, 7.736]]}}, "structure_relaxed_by_dft": {"cubic_cell_side_angstrom": 14.341, "positions_angstrom": {"Ge": [[3.163, 3.555, 2.995], [3.062, 4.507, 10.392], [14.22, 10.468, 14.287], [1.243, 11.132, 1.858], [0.363, 0.085, 10.829], [0.786, 8.315, 13.66], [9.305, 5.847, 6.847], [8.044, 2.17, 6.895], [5.512, 4.289, 2.337], [0.826, 13.847, 4.585], [0.527, 5.708, 1.992], [1.331, 2.599, 1.576], [7.659, 11.116, 13.4], [4.86, 3.874, 13.404]], "S": [[7.565, 0.59, 10.616], [0.704, 11.968, 12.83], [13.311, 7.057, 13.314], [12.037, 6.172, 10.099], [5.415, 10.539, 3.087], [6.814, 4.392, 12.521], [3.312, 3.016, 12.064], [6.461, 10.048, 11.77], [2.525, 6.821, 7.533], [10.318, 13.934, 13.036], [6.675, 13.117, 13.788], [0.813, 4.341, 0.25], [1.101, 5.508, 10.801], [4.671, 5.972, 10.282], [3.291, 11.24, 0.94], [2.896, 3.071, 8.712], [11.368, 7.17, 6.494], [12.785, 13.062, 10.562], [1.39, 7.691, 1.414], [1.949, 5.35, 3.766], [14.141, 9.365, 10.691], [4.083, 5.521, 0.401], [4.623, 9.083, 5.937], [14.08, 1.223, 12.84], [13.914, 4.772, 7.289]], "Sb": [[2.476, 13.293, 7.981], [13.159, 14.02, 6.493], [9.317, 5.694, 3.625], [7.325, 9.222, 1.041], [8.924, 13.884, 6.949], [8.108, 0.682, 13.04], [3.866, 1.858, 4.986], [12.556, 4.148, 11.584], [0.278, 6.662, 8.754], [6.916, 9.622, 4.962], [4.822, 7.757, 13.964], [8.884, 5.269, 9.589], [6.783, 6.811, 11.936], [13.549, 6.435, 5.499], [10.177, 8.461, 4.415], [13.62, 11.297, 9.126], [1.457, 10.036, 4.295], [3.877, 8.669, 3.491], [5.501, 13.56, 10.504], [13.395, 2.316, 3.094], [10.328, 11.09, 6.022], [1.573, 0.504, 14.265], [6.677, 3.564, 8.794], [0.588, 1.925, 5.568], [3.882, 14.1, 3.048], [11.092, 1.367, 8.897], [2.832, 8.473, 11.976], [9.44, 12.268, 9.726], [11.489, 4.525, 0.099], [5.047, 0.279, 7.862], [10.142, 11.561, 12.464], [2.969, 12.298, 5.224], [2.957, 4.55, 6.727], [6.4, 12.685, 6.146], [6.702, 11.126, 9.541], [12.093, 8.252, 11.49], [5.842, 5.118, 6.54], [6.745, 13.94, 3.587], [8.769, 4.762, 0.95], [10.857, 0.702, 4.893], [9.972, 3.027, 11.006], [11.585, 1.749, 0.71], [11.619, 10.268, 0.594], [5.277, 7.547, 7.978], [10.586, 3.054, 6.572], [0.067, 13.508, 2.039], [12.728, 11.463, 4.618], [12.483, 5.068, 3.11], [11.53, 12.692, 2.215], [6.734, 2.37, 4.496], [10.97, 10.12, 8.658], [3.08, 11.324, 12.731]], "Te": [[12.561, 8.632, 2.977], [13.7, 2.216, 9.361], [9.044, 7.502, 13.785], [9.002, 10.84, 2.685], [5.389, 2.006, 0.781], [3.06, 10.95, 9.312], [6.722, 6.96, 3.494], [9.188, 1.966, 2.101], [8.081, 8.257, 7.677]]}}, "structure_as_vasp_had_left_it": {"cubic_cell_side_angstrom": 14.341, "positions_angstrom": {"Ge": [[3.186, 3.56, 2.996], [3.056, 4.514, 10.397], [14.218, 10.489, 14.265], [1.25, 11.139, 1.842], [0.36, 0.084, 10.838], [0.779, 8.328, 13.645], [9.303, 5.84, 6.837], [8.04, 2.159, 6.91], [5.567, 4.249, 2.376], [0.821, 13.824, 4.598], [0.541, 5.721, 1.994], [1.349, 2.604, 1.574], [7.648, 11.102, 13.409], [4.858, 3.889, 13.424]], "S": [[7.554, 0.603, 10.622], [0.726, 11.985, 12.806], [13.297, 7.064, 13.315], [12.03, 6.179, 10.092], [5.436, 10.525, 3.061], [6.812, 4.388, 12.52], [3.304, 3.032, 12.08], [6.464, 10.036, 11.76], [2.517, 6.81, 7.535], [10.313, 13.932, 13.036], [6.664, 13.111, 13.783], [0.827, 4.352, 0.249], [1.097, 5.525, 10.811], [4.679, 5.974, 10.276], [3.303, 11.255, 0.925], [2.887, 3.061, 8.726], [11.359, 7.177, 6.499], [12.772, 13.067, 10.576], [1.383, 7.714, 1.409], [1.981, 5.37, 3.759], [14.13, 9.369, 10.697], [4.104, 5.54, 0.43], [4.614, 9.069, 5.912], [14.077, 1.236, 12.845], [13.901, 4.779, 7.3]], "Sb": [[2.466, 13.282, 7.983], [13.152, 14.039, 6.528], [9.34, 5.696, 3.616], [7.318, 9.205, 1.065], [8.924, 13.862, 6.94], [8.103, 0.686, 13.051], [3.867, 1.846, 4.995], [12.561, 4.154, 11.581], [0.26, 6.678, 8.761], [6.918, 9.62, 4.974], [4.831, 7.766, 13.958], [8.873, 5.273, 9.589], [6.797, 6.809, 11.926], [13.548, 6.456, 5.51], [10.166, 8.477, 4.416], [13.613, 11.304, 9.13], [1.468, 10.023, 4.278], [3.891, 8.652, 3.454], [5.486, 13.573, 10.522], [13.399, 2.316, 3.091], [10.35, 11.105, 6.019], [1.589, 0.51, 14.253], [6.66, 3.559, 8.801], [0.576, 1.916, 5.582], [3.871, 14.094, 3.038], [11.081, 1.361, 8.903], [2.834, 8.47, 11.961], [9.425, 12.292, 9.722], [11.508, 4.515, 0.105], [5.04, 0.274, 7.862], [10.134, 11.553, 12.467], [2.988, 12.28, 5.226], [2.924, 4.529, 6.725], [6.387, 12.666, 6.13], [6.684, 11.137, 9.534], [12.071, 8.26, 11.49], [5.822, 5.104, 6.531], [6.746, 13.921, 3.559], [8.775, 4.752, 0.941], [10.86, 0.701, 4.885], [9.965, 3.031, 11.021], [11.594, 1.726, 0.707], [11.608, 10.281, 0.571], [5.245, 7.543, 7.977], [10.582, 3.058, 6.572], [0.074, 13.521, 2.034], [12.767, 11.449, 4.601], [12.492, 5.077, 3.11], [11.535, 12.7, 2.211], [6.733, 2.352, 4.501], [10.956, 10.126, 8.667], [3.101, 11.327, 12.712]], "Te": [[12.562, 8.639, 2.991], [13.693, 2.218, 9.364], [9.053, 7.489, 13.786], [9.01, 10.856, 2.689], [5.386, 1.991, 0.777], [3.064, 10.928, 9.306], [6.722, 6.935, 3.502], [9.19, 1.944, 2.104], [8.063, 8.259, 7.676]]}}, "notes_on_the_results": {"why_null": "Values of youngs_modulus_gpa, bulk_modulus_gpa and shear_modulus_gpa that aren't known to be sound are left out."}, "run_times": ["melt and quench on a learned NEP in LAMMPS, and an anneal on PET-MAD-S 1.6, 6 runs (100 atoms): 1,363 to 1,459 s each on 4 vCPUs (AMD EPYC).", "r²SCAN+rVV10 relaxation in our DFT code, 6 runs (100 atoms): 62 to 171 s each on 8 vCPUs (AMD EPYC, Intel Xeon).", "r²SCAN optical spectrum and HSE06 levels in our DFT code, 6 runs (100 atoms): 95 to 207 s each on 16 vCPUs (AMD EPYC)."]}